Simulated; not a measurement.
{"material": "amorphous Ge₁₃Se₄₉Te₃₈", "family": "infrared chalcogenide glasses", "design": {"base": "Se", "second": "Ge", "second_percent": 13, "third": "Te", "third_percent": 38, "fourth": null, "fourth_percent": 0}, "nominal_atomic_percent": {"Ge": 13.0, "Se": 49.0, "Te": 38.0}, "method": "One cell of this glass, which learned potentials quenched from the melt and DFT then relaxed. One cell's values scatter about the glass's. The melts were cooled under a load, which was chosen to bring six trial glasses near their measured densities. So fast a quench leaves more disorder than a real glass has, and the composition may really crystallise or unmix. VASP then calculated the cells in r²SCAN+rVV10 at one k-point, without spin. A cell counts as relaxed if no force is over 0.15 eV/Å. A learned potential proposes how the ions follow a strain or a field, and directions in which it slides are pinned. That can leave one cell's modulus a fifth too high. The moduli are Voigt's averages, an upper bound. Neighbours are counted within 0.4 Å of the sum of their covalent radii but not across four-membered rings, and their means are over the atoms. The mean bond length averages each kind of bond's median. The formation energy is from the elements' crystals and molecules, whose runs had their own cutoff and k-meshes, with no correction. The electrons' responses are plain r²SCAN's. The spectrum is of independent electrons on a finer mesh, with the empty bands raised by HSE06's shift. Tauc's line is fitted where α is 100,000 to 400,000 per cm. The index is at 1550 nm, from that spectrum alone. The index leaves out the defects' absorption, below the Tauc gap or under 0.25 eV in r²SCAN. A nearly gapless cell's index can be a fifth from the others'.", "check_against_measurements": {"summary": "Against measurements on chalcogenide films and glasses, this method's mean error, and its root-mean-square error in a change, were: density 3% low and 4% (32 cases, and 1 with no value); Young's modulus 14% low and 20% (32 cases); index 7% high and 11% (18 cases); dielectric constant κ 4% high and 24% (8 cases, and 2 with no value); Tauc gap 22% low and 29% (27 cases). Over amorphous materials of all sorts, they were 1% high and 2% for 50 bond lengths, and 1% high and 13% for 53 coordination numbers. Between like materials the Tauc gap did no better than predicting no change. There were too few cases to judge dielectric constant κ. No formation energy or thermal conductivity was compared.", "properties": {"density": {"bar": "met", "least_change_taken_as_resolved": "10%"}, "Young's modulus": {"bar": "missed, with an error in a change of 20%, against a bar of 13% and 44% for predicting no change", "least_change_taken_as_resolved": "22%"}, "refractive index": {"bar": "missed, with an error in a change of 11%, against a bar of 3.5% and 22% for predicting no change", "least_change_taken_as_resolved": "13%"}, "mean bond length": {"bar": "missed, with an error in a change of 2.7% among films, against a bar of 2% and 22% for predicting no change", "least_change_taken_as_resolved": "4%"}, "mean coordination number": {"bar": "missed, with an error in a change of 13% (15% among films), against a bar of 10% and 69% for predicting no change", "least_change_taken_as_resolved": "17%"}}, "failed": {"Tauc gap, between like materials": "an error in a change of 29%, against a bar of 9% and 24% for predicting no change"}}, "atoms_in_the_cell": {"Ge": 13, "Se": 49, "Te": 38}, "density_g_per_cm3": 4.898, "youngs_modulus_gpa": 14.457, "mean_coordination": 2.42, "mean_bond_length_angstrom": 2.542, "formation_energy_ev_per_atom": -0.023, "bulk_modulus_gpa": 15.004, "shear_modulus_gpa": 5.397, "failures": [], "structure_from_the_learned_potential": {"cubic_cell_side_angstrom": 14.84, "positions_angstrom": {"Ge": [[13.791, 11.695, 11.93], [10.758, 11.335, 0.775], [0.186, 3.423, 0.624], [3.008, 12.857, 8.56], [12.127, 7.917, 7.519], [8.42, 6.209, 0.472], [7.165, 3.39, 2.267], [12.735, 5.69, 5.514], [13.508, 10.216, 1.764], [0.576, 5.865, 3.33], [13.36, 8.295, 10.913], [2.801, 1.643, 8.689], [1.544, 9.084, 2.108]], "Se": [[4.538, 11.206, 4.278], [13.171, 6.673, 3.391], [3.81, 0.808, 6.661], [3.333, 9.883, 0.773], [10.556, 6.745, 14.325], [9.229, 10.118, 7.259], [11.277, 9.596, 2.346], [6.161, 10.444, 12.448], [4.27, 5.087, 6.217], [13.991, 6.123, 11.733], [13.695, 11.687, 9.552], [1.328, 5.441, 1.085], [8.875, 5.028, 2.488], [7.193, 4.884, 13.802], [12.755, 3.6, 1.353], [6.331, 4.893, 7.498], [1.218, 1.666, 1.894], [0.772, 4.22, 4.895], [4.151, 2.898, 10.16], [0.365, 10.791, 3.316], [14.589, 8.42, 0.679], [1.057, 3.05, 8.077], [11.29, 8.207, 9.716], [8.2, 11.721, 3.743], [4.997, 13.876, 7.637], [14.767, 13.914, 6.898], [9.8, 10.525, 13.574], [7.475, 1.09, 5.718], [7.607, 8.391, 1.022], [14.07, 13.835, 3.254], [12.978, 12.141, 0.469], [3.299, 14.45, 14.091], [2.078, 14.542, 9.931], [2.223, 7.555, 3.78], [8.238, 1.408, 1.454], [12.008, 0.138, 3.052], [10.635, 6.691, 6.17], [8.404, 14.178, 9.586], [1.122, 11.88, 12.802], [10.782, 3.011, 13.305], [12.988, 9.92, 6.502], [12.801, 3.315, 5.501], [3.196, 8.866, 6.832], [5.998, 3.102, 4.299], [14.065, 6.598, 7.29], [9.318, 13.015, 1.508], [3.563, 11.177, 10.136], [12.568, 13.672, 12.444], [12.789, 9.681, 12.776]], "Te": [[10.691, 2.763, 6.918], [11.339, 14.027, 6.682], [13.944, 1.452, 9.193], [7.606, 11.7, 14.262], [5.801, 7.765, 2.729], [0.836, 14.476, 13.431], [8.676, 14.313, 12.888], [9.485, 1.766, 4.347], [3.281, 2.917, 2.927], [5.873, 12.403, 2.467], [7.662, 10.214, 10.42], [9.946, 1.614, 11.284], [0.502, 0.501, 4.828], [0.412, 9.309, 9.549], [0.438, 2.816, 12.977], [3.117, 13.577, 1.674], [5.688, 5.858, 9.79], [6.259, 1.274, 9.799], [1.661, 6.555, 11.19], [10.898, 11.157, 5.73], [8.539, 13.81, 7.068], [10.713, 5.354, 12.21], [4.902, 9.66, 8.605], [2.909, 4.752, 12.959], [12.198, 3.528, 9.325], [5.246, 4.121, 0.658], [4.73, 7.067, 13.108], [7.147, 7.899, 5.04], [2.639, 6.444, 7.512], [1.482, 11.887, 6.668], [7.987, 7.444, 10.211], [6.784, 0.975, 14.126], [12.006, 13.92, 9.859], [2.606, 8.835, 13.313], [6.763, 10.662, 5.675], [7.879, 3.435, 10.558], [12.206, 1.198, 0.742], [4.792, 0.542, 3.015]]}}, "structure_relaxed_by_dft": {"cubic_cell_side_angstrom": 14.852, "positions_angstrom": {"Ge": [[13.396, 11.769, 11.919], [10.54, 11.285, 0.772], [0.127, 3.395, 0.563], [3.07, 12.22, 8.652], [12.321, 7.877, 7.276], [8.698, 6.409, 0.355], [7.264, 3.623, 2.06], [12.898, 5.597, 5.313], [13.393, 10.171, 1.681], [1.035, 5.905, 3.012], [13.028, 8.339, 10.823], [2.733, 0.872, 9.301], [1.536, 9.283, 1.9]], "Se": [[4.748, 11.248, 4.634], [13.601, 6.552, 3.237], [4.132, 0.361, 7.427], [3.258, 10.288, 0.648], [10.852, 6.923, 14.258], [9.454, 10.191, 7.356], [11.163, 9.462, 2.22], [5.893, 11.298, 12.091], [4.924, 4.173, 7.306], [13.857, 6.283, 11.715], [13.069, 12.028, 9.612], [1.455, 5.358, 0.727], [9.112, 5.115, 2.296], [7.502, 5.089, 13.595], [12.805, 3.68, 1.492], [6.895, 5.384, 7.521], [1.16, 1.583, 1.753], [1.691, 4.207, 4.557], [3.711, 1.714, 11.39], [0.215, 10.733, 3.282], [14.618, 8.531, 0.472], [1.254, 2.331, 8.257], [11.195, 7.853, 9.379], [8.402, 11.913, 3.84], [5.176, 13.271, 8.263], [14.806, 13.507, 7.007], [9.478, 10.645, 13.563], [7.0, 1.98, 5.255], [7.765, 8.544, 0.919], [13.879, 13.784, 3.404], [12.756, 12.139, 0.499], [3.296, 14.112, 14.286], [1.977, 13.647, 10.2], [2.521, 7.705, 3.405], [8.036, 1.45, 1.575], [11.89, 0.213, 3.247], [10.881, 6.843, 5.69], [8.171, 14.775, 9.33], [0.762, 11.699, 12.77], [11.128, 3.08, 13.392], [13.223, 9.997, 6.636], [12.76, 3.233, 5.24], [2.681, 7.43, 7.07], [5.985, 3.854, 4.083], [14.178, 6.401, 7.17], [9.226, 13.023, 1.64], [3.661, 10.183, 9.754], [12.331, 13.734, 12.745], [12.365, 9.713, 12.659]], "Te": [[10.895, 2.905, 6.983], [11.215, 14.177, 6.787], [13.906, 1.076, 9.305], [7.313, 11.975, 14.167], [5.996, 7.949, 2.67], [0.846, 14.154, 13.675], [8.579, 14.458, 12.976], [9.335, 2.155, 4.271], [3.117, 2.846, 2.88], [5.968, 12.466, 2.775], [7.544, 11.213, 10.168], [9.921, 1.778, 11.529], [0.459, 0.216, 5.064], [0.233, 9.355, 9.611], [14.698, 2.885, 12.858], [3.091, 13.342, 1.915], [5.541, 7.261, 10.535], [6.676, 1.965, 9.457], [1.448, 7.191, 10.939], [11.104, 11.258, 5.801], [8.485, 14.17, 6.812], [10.938, 5.412, 12.226], [4.518, 9.114, 7.57], [2.365, 3.739, 12.083], [12.541, 3.45, 9.266], [5.554, 4.536, 0.342], [4.81, 7.213, 13.201], [7.241, 8.007, 5.045], [3.076, 5.461, 8.631], [1.63, 11.604, 6.59], [8.005, 8.467, 10.387], [6.604, 1.027, 14.179], [11.529, 14.231, 10.301], [2.602, 8.865, 13.299], [7.055, 10.72, 5.969], [8.301, 4.16, 9.415], [12.137, 1.264, 0.95], [4.751, 0.226, 3.35]]}}, "run_times": ["melt and quench on a learned NEP in LAMMPS, and an anneal on PET-MAD-S 1.6, 6 runs (100 atoms): 758 to 1,126 s each on 4 vCPUs (AMD EPYC, Intel Xeon).", "r²SCAN+rVV10 relaxation in VASP, 6 runs (100 atoms): 1,213 to 1,993 s each on 16 vCPUs (AMD EPYC).", "r²SCAN response to a field in VASP, with no result, 3 runs: 110 to 241 s each on 16 vCPUs (AMD EPYC).", "r²SCAN+rVV10 elastic constants in VASP, 6 runs (100 atoms): 1,121 to 2,832 s each on 16 vCPUs (AMD EPYC, Intel Xeon).", "HSE06 levels in VASP, 4 runs (100 atoms): 208 to 299 s each on 16 vCPUs (AMD EPYC, Intel Xeon).", "r²SCAN optical spectrum in VASP, 4 runs (100 atoms): 429 to 1,110 s each on 16 vCPUs (AMD EPYC).", "r²SCAN response to a field in VASP (100 atoms): 2,873 s on 16 vCPUs (Intel Xeon).", "r²SCAN+rVV10 force constants in VASP (100 atoms): 1,300 s on 16 vCPUs (AMD EPYC)."]}